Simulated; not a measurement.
{"formula": "SrB4O6F2", "space_group": "P-1", "property": "electronic permittivity and Born charges", "method": {"name": "HSE06 perturbation theory, with the ions held, on the structure from r²SCAN", "program": "dft", "known_error": "In our tests of HSE06 on 19 crystals without moments, the electronic permittivity was typically 2% from the measured one, and at worst 35% too low."}, "notes": ["The indices and the reflectance, at normal incidence, hold well below the gap and above the vibrations, and the polarisability is by Clausius and Mossotti's relation. A single permittivity is a mean over directions, and the single index and the reflectance follow from the mean electronic permittivity. The principal indices are listed lowest first, and the birefringence is their spread.", "Tensors have x along a and y in the plane of a and b, and a Born tensor is that of the atom at its site's listed position, with a row for each direction of the field. An element's sites are numbered in the structure's order.", "The structure's stability wasn't tested in HSE06.", "The remaining notes are on the crystal's structure and ground state.", "The gap in r²SCAN is typically 20 to 30% too narrow, by our tests."], "values": {"electronic_permittivity": 2.2, "refractive_index": 1.48, "principal_refractive_indices": [1.403, 1.517, 1.529], "birefringence": 0.125, "reflectance_below_the_gap": 0.038, "electronic_polarisability_Å3_per_formula_unit": 10.9, "electronic_permittivity_tensor": [[2.31, -0.01, -0.02], [-0.01, 2.33, -0.02], [-0.02, -0.02, 1.97]], "born_charges_e": [{"site": "Sr", "mean": 2.51, "tensor": [[2.59, 0, 0.05], [-0.06, 2.62, -0.12], [-0.02, -0.11, 2.3]]}, {"site": "B1", "mean": 2.2, "tensor": [[2.83, 0.22, 0.33], [-0.29, 2.93, 0.21], [0.22, 0.31, 0.84]]}, {"site": "B2", "mean": 2.08, "tensor": [[2.65, -0.39, -0.49], [-0.17, 2.69, -0.26], [-0.41, -0.26, 0.91]]}, {"site": "B3", "mean": 2.45, "tensor": [[2.76, -0.03, -0.06], [0.3, 2.3, 0.04], [-0.13, -0.16, 2.3]]}, {"site": "B4", "mean": 2.42, "tensor": [[2.31, -0.01, -0.18], [0.11, 2.83, -0.18], [0.09, -0.13, 2.1]]}, {"site": "O1", "mean": -1.59, "tensor": [[-2.64, 0.53, -0.02], [0.56, -1.55, -0.04], [-0.04, -0.06, -0.59]]}, {"site": "O2", "mean": -1.62, "tensor": [[-2.03, -0.66, -0.4], [-0.56, -1.99, -0.21], [-0.34, -0.23, -0.85]]}, {"site": "O3", "mean": -1.58, "tensor": [[-1.7, -0.23, 0.34], [-0.31, -1.89, 0.33], [0.34, 0.35, -1.16]]}, {"site": "O4", "mean": -1.6, "tensor": [[-1.43, 0.14, -0.04], [0.23, -2.65, -0.14], [-0.06, -0.19, -0.72]]}, {"site": "O5", "mean": -1.55, "tensor": [[-1.58, 0.22, 0.13], [0.15, -2.32, 0.14], [0.05, 0.2, -0.73]]}, {"site": "O6", "mean": -1.56, "tensor": [[-2.23, 0.2, 0.48], [0.08, -1.61, -0.07], [0.47, -0.06, -0.85]]}, {"site": "F1", "mean": -1.08, "tensor": [[-0.83, 0.03, -0.28], [0.03, -0.75, 0.15], [-0.34, 0.11, -1.67]]}, {"site": "F2", "mean": -1.07, "tensor": [[-0.71, -0.01, 0.15], [-0.06, -0.63, 0.16], [0.18, 0.23, -1.87]]}]}, "structure": {"cell": {"a": 6.485, "b": 6.56, "c": 9.236, "alpha": 68.4, "beta": 77.26, "gamma": 60.6}, "sites": [["Sr", "2i", 0.2064, 0.1218, 0.2667], ["B", "2i", 0.1245, 0.2281, 0.7298], ["B", "2i", 0.3178, 0.5959, 0.2801], ["B", "2i", 0.2897, 0.4318, 0.8282], ["B", "2i", 0.3492, 0.8073, 0.6997], ["O", "2i", 0.0837, 0.762, 0.2966], ["O", "2i", 0.1142, 0.4238, 0.7556], ["O", "2i", 0.2243, 0.6831, 0.8093], ["O", "2i", 0.3286, 0.0196, 0.7294], ["O", "2i", 0.3937, 0.3515, 0.3146], ["O", "2i", 0.4688, 0.6987, 0.2307], ["F", "2i", 0.2545, 0.892, 0.5452], ["F", "2i", 0.279, 0.3021, -0.008]], "relaxed_in": "r²SCAN", "starting_structure": "a calculated one from the Open Quantum Materials Database"}, "ground_state": {"method": "r²SCAN", "program": "dft", "energy_above_hull_meV_per_atom": 4, "magnetic_order": "none"}, "run_times": {"this_property": ["HSE06 single point (26 atoms, 12 k-points): 8 s on 16 vCPUs (AMD EPYC).", "HSE06 DFPT permittivity and Born charges with their ground state (26 atoms, 12 k-points, further k-points of its own for the field's response): 47 s on 16 vCPUs (AMD EPYC).", "Together these used 15 vCPU-minutes."]}}